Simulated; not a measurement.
{"formula": "CoGa3", "space_group": "P4_2/mnm", "property": "pair of antisites", "of": {"defect": "Co and Ga on each other's sites", "charge": 0}, "method": {"name": "r²SCAN supercell, relaxed in a fixed cell", "program": "dft", "known_error": "It wasn't checked against measurement; in seven tests a larger cell changed it by up to 0.34 eV, and may change it by more where the two atoms aren't neighbours or leave their sites."}, "notes": ["Two nearby atoms of unlike elements, from among Co and Ga, were exchanged in a supercell of 64 atoms that repeats every 10.8 Å, and all atoms were relaxed in the fixed cell.", "An element's sites are numbered in the order in which the structure lists them."], "structure": {"cell": {"a": 6.179, "c": 6.404}, "sites": [["Co", "4f", 0.156, 0.156, 0], ["Ga", "4c", 0, 0.5, 0], ["Ga", "8j", 0.348, 0.348, 0.2577]], "relaxed_in": "r²SCAN", "starting_structure": "a measured one from the Crystallography Open Database"}, "values": {"energy_to_exchange_two_nearby_atoms_eV": 2.31}, "ground_state": {"method": "r²SCAN", "program": "dft", "energy_above_hull_meV_per_atom": 0, "magnetic_order": "none"}, "notes_on_the_results": {"notes": ["The cheapest pair is Co–Ga2 (2.35 Å), whose exchange takes 2.31 eV.", "The mean distance to the atoms that were nearest to each site goes from 2.40 to 2.72 Å with Ga on Co's site (7 Ga and 1 Co, which end at 2.33 to 2.99 Å) and from 2.42 to 2.60 Å with Co on Ga2's site (1 Ga and 2 Co, which end at 2.33 to 2.76 Å). The distances that shorten by 0.4 Å or more, to under 3.6 Å, are 1 Co–Ga from 2.87 to 2.34 Å, 1 Co–Ga from 3.30 to 2.44 Å, 2 Ga–Ga from 3.25 to 2.68 Å, 2 Ga–Ga from 3.31 to 2.77 Å, 1 Co–Ga from 3.96 to 2.81 Å, 1 Ga–Ga from 3.96 to 2.95 Å and 11 more, which may include new bonds. Besides, 6 Ga move by 0.7 to 1.3 Å.", "A learned potential (PET-OMat) gave DFT its first guesses. It also pushed the atoms around this pair to look for other minima, and the lowest that it reached in that way led DFT to the form that counts. Also relaxed: Co–Ga2 (2.46 Å), 0.06 eV higher; Co–Ga1 (2.33 Å) from a pushed guess, 0.10 eV higher; Co–Ga1 (2.33 Å) from its first guess, 0.12 eV higher; Co–Ga2 (2.35 Å) from its first guess, 0.23 eV higher."]}, "run_times": {"this_property": ["The learned potential PET-OMat, relaxations of a supercell with an antisite pair (64 atoms, 3 defect positions): 68 s on 16 vCPUs (Intel Xeon).", "r²SCAN relaxation in a fixed cell, 6 runs (64 atoms, 3×3×3 k-mesh): from 12 min (7 steps) to 57 min (11 steps) on 16 vCPUs, summing to 3.3 h.", "r²SCAN single point, 10 runs: from 15 s (16 atoms, 768 k-points) to 83 min (64 atoms, 3×3×3 k-mesh, spin-polarised) on 16 vCPUs, summing to 6.2 h.", "r²SCAN single point, 4 runs (64 atoms): from 12 min to 21 min (both of those: 192 k-points) on 32 vCPUs, summing to 61 min.", "r²SCAN single point (16 atoms, 108 k-points): 9 s on 4 vCPUs (AMD EPYC).", "Together these used 185 vCPU-hours.", "Its runs, timed or not, include those on the perfect crystal."]}}